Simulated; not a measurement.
{"formula": "Cs2K2CdSb2", "space_group": "R-3m", "property": "orbital make-up of the electronic states", "method": {"name": "r²SCAN+rVV10, with Löwdin's projections of the states", "program": "our DFT code", "known_error": "In our tests on 61 crystals, our DFT code and VASP agreed within 0.05 eV on a centre and 1 point on a share nine times in ten, but another choice of orbitals often changes a share by 10 to 60% of itself, and typically moves a centre by 0.1 eV, or by 0.3 for an early metal's d and 0.7 for a metal's p."}, "notes": ["Our DFT code projects the states on free atoms' orbitals, made orthogonal by Löwdin's method, and our own script averages over energy, so counts and shares are approximate.", "A shell's centre is the mean energy of the middle 80% of its filled states, over all its element's atoms, and its marks are the means around their 10% and 90% points. Its count includes its share of the bonds, so a formally empty shell has one too.", "In our tests against measurement (in arXiv:1505.05245 and arXiv:2007.11150), r²SCAN put the d states of Zn and Cd 1.6 to 3.2 eV too high.", "Energies are from the valence-band top, and states are counted down to −17 eV. A shell may have gaps between its marks, so its centre is a mean and needn't be a level. Weight in a distant band can pull a mark far out, and the centre too.", "The shares of the highest filled and the lowest empty state are means over any states that are degenerate with them. Those within 0.3 eV can differ, since a flatter band nearby can outweigh that state.", "The empty d shell of Cs isn't projected on, so the other atoms' shares take in part of that weight.", "These states are calculated without spin–orbit coupling, which would split Cs 5p and Sb 5p.", "The remaining notes are on the crystal's structure and ground state.", "Without spin–orbit coupling, a narrow gap in r²SCAN+rVV10 of a compound of Sb, Te, Hg or Tl can be too wide as well as too narrow."], "caution": "Some of these results are doubtful; see the notes after them.", "structure": {"cell": {"a": 6.138, "c": 31.842}, "sites": [["Cs", "6c", 0, 0, 0.2046], ["K", "6c", 0, 0, 0.3827], ["Cd", "3a", 0, 0, 0], ["Sb", "6c", 0, 0, 0.0831]], "relaxed_in": "r²SCAN+rVV10", "starting_structure": "a calculated one from the Open Quantum Materials Database"}, "values": {"filled_shells": {"Cs 5p": {"electrons_per_atom": 6.0, "centre_eV": -9.43, "lower_mark_eV": -9.8, "upper_mark_eV": -9.1}, "K 3p": {"electrons_per_atom": 6.0, "centre_eV": -14.83, "lower_mark_eV": -14.9, "upper_mark_eV": -14.8}, "Cd 4d": {"electrons_per_atom": 10.0, "centre_eV": -8.66, "lower_mark_eV": -9.2, "upper_mark_eV": -8.3}, "Sb 5s": {"electrons_per_atom": 1.8, "centre_eV": -7.81, "lower_mark_eV": -9.7, "upper_mark_eV": -6.2}, "Sb 5p": {"electrons_per_atom": 4.6, "centre_eV": -0.76, "lower_mark_eV": -2.3, "upper_mark_eV": -0.2}}, "shares_within_0.3_eV_of_the_valence_band_top_percent": {"Sb 5p": 91, "Cd 4d": 1, "the rest": 8}, "shares_within_0.3_eV_of_the_conduction_band_bottom_percent": {"Sb 5s": 19, "Sb 5p": 12, "Cd 4d": 1, "the rest": 69}, "shares_of_the_highest_filled_state_percent": {"Sb 5p": 95, "Cd 4d": 1, "the rest": 5}, "shares_of_the_lowest_empty_state_percent": {"Sb 5s": 21, "Sb 5p": 6, "Cd 4d": 1, "the rest": 73}}, "ground_state": {"method": "r²SCAN+rVV10", "program": "our DFT code", "energy_above_hull_meV_per_atom": 32, "magnetic_order": "none"}, "notes_on_the_results": {"notes": ["The highest energy at which Cs 5p holds most of the states is −9.18 eV, and the next band begins 0.50 eV above that. The highest energy at which K 3p holds most of the states is −14.78 eV, and the next band begins 4.85 eV above that.", "The rest of the states lies in shells that aren't named, such as most elements' outer s, or in no orbital, as between the atoms. At the conduction-band bottom it is so large that the named shells are a poor description. Most metals' empty p shells aren't projected on, so their neighbours' counts and shares take in part of that weight."]}, "run_times": {"this_property": ["Our DFT code, r²SCAN+rVV10 single point with density of states (7 atoms, 5×5×5 k-mesh, 11×11×11 k-mesh for the density of states): 29 s on 16 vCPUs (Intel Xeon)."]}}